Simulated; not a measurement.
{"formula": "RbGe3TaO9", "space_group": "P-6c2", "property": "electric field gradients and quadrupole couplings", "method": {"name": "r²SCAN", "program": "dft", "known_error": "In our tests on 74 crystals, 83 quadrupole couplings of various elements lay typically 10% from the measured ones, and within 25% four times in five, though small ones can be far off."}, "notes": ["The gradients are for atoms at rest. Vzz is the tensor's principal value of largest size. A coupling is the size of eQVzz/h, for the isotope's tabulated quadrupole moment Q (Stone, IAEA, INDC(NDS)-0833, 2021). A site's number counts its element's sites in the structure's order.", "Spin–orbit coupling is left out, which can move the gradients at and beside Ta. In our tests it moved some heavy elements' by next to nothing, and Bi's in Bi₂Se₃ by over half.", "The remaining notes are on the crystal's structure and ground state.", "In a wide-gap oxide of Ti, V, Nb, Ta, Mo or W, the gap in r²SCAN is typically 0 to 15% below the measured edge of absorption, by our tests."], "values": {"sites": {"Rb": {"Vzz_1e21_V_per_m2": 4.51, "asymmetry": 0.0, "Vzz_axis": "along c", "isotope": "87Rb", "quadrupole_coupling_size_MHz": 14.6, "highest_NQR_line_MHz": 7.28}, "Ge": {"Vzz_1e21_V_per_m2": 5.15, "asymmetry": 0.36, "isotope": "73Ge", "quadrupole_coupling_size_MHz": 24.4, "highest_NQR_line_MHz": 4.02}, "Ta": {"Vzz_1e21_V_per_m2": -6.18, "asymmetry": 0.0, "isotope": "181Ta", "quadrupole_coupling_size_MHz": 473, "highest_NQR_line_MHz": 101}, "O1": {"Vzz_1e21_V_per_m2": 11.7, "asymmetry": 0.6, "isotope": "17O", "quadrupole_coupling_size_MHz": 7.23, "highest_NQR_line_MHz": 2.05}, "O2": {"Vzz_1e21_V_per_m2": 9.49, "asymmetry": 0.16, "isotope": "17O", "quadrupole_coupling_size_MHz": 5.87, "highest_NQR_line_MHz": 1.75}}}, "structure": {"cell": {"a": 7.071, "c": 10.194}, "sites": [["Rb", "2a", 0, 0, 0], ["Ge", "6k", 0.4539, 0.0441, 0.25], ["Ta", "2c", "1/3", "2/3", 0], ["O", "6k", 0.4031, 0.2641, 0.25], ["O", "12l", 0.1059, 0.4355, 0.1104]], "relaxed_in": "r²SCAN", "starting_structure": "a measured one from the Crystallography Open Database"}, "ground_state": {"method": "r²SCAN", "program": "dft", "energy_above_hull_meV_per_atom": 7, "magnetic_order": "none"}, "run_times": {"this_property": ["r²SCAN single point with electric field gradients (28 atoms, 108 k-points): 37 s on 4 vCPUs (AMD EPYC)."]}}